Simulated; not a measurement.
{"formula": "Na4AgAuAs2", "space_group": "C2/m", "property": "Bader charges", "method": {"name": "r²SCAN, with Bader's analysis of the density", "program": "our DFT code", "known_error": "In our tests on over 100 crystals, our DFT code's and VASP's mean charges of an element differed by 0.01 e in the median, and by about 0.3 e at most, in perchlorates, where our DFT code's match a calculation with all the electrons."}, "notes": ["A Bader charge is not an oxidation state: in a salt it's usually smaller, and in an alloy it also counts how the atoms share the space.", "Our own script averages the atoms' charges, and gives any maximum of the density on a bond between two like atoms of a non-metal or metalloid to those atoms.", "The values leave out spin–orbit coupling.", "The remaining notes are on the crystal's structure and ground state.", "With spin–orbit coupling a gap in r²SCAN is usually too narrow, so it needn't be nearer the real one than the gap without."], "values": {"mean_charges_e": {"Na": 0.82, "Ag": -0.22, "Au": -0.69, "As": -1.19}, "mean_basin_volumes_Å3": {"Na": 10.3, "Ag": 27.9, "Au": 32.5, "As": 39.5}}, "structure": {"cell": {"a": 7.264, "b": 8.777, "c": 5.657, "beta": 91.06}, "sites": [["Na", "8j", 0.1487, 0.3221, 0.7447], ["Ag", "2a", 0, 0, 0], ["Au", "2c", 0, 0, 0.5], ["As", "4i", 0.2883, 0, 0.7518]], "relaxed_in": "r²SCAN", "starting_structure": "a calculated one from the Open Quantum Materials Database"}, "ground_state": {"method": "r²SCAN", "program": "our DFT code", "energy_above_hull_meV_per_atom": 0, "magnetic_order": "none"}, "notes_on_the_results": {"notes": ["The remaining notes are on the crystal's structure and ground state.", "At its size, the gap in r²SCAN is typically 20 to 40% too narrow, by our tests, and can be under half the real one."]}, "run_times": {"this_property": ["Our DFT code, r²SCAN single point with Bader charges (8 atoms, 200 k-points): 30 s on 4 vCPUs (Intel Xeon)."]}}